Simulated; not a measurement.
{"formula": "Sc2Pt", "space_group": "Pnma", "property": "electron–phonon coupling and superconductivity", "method": {"name": "Harmonic phonons and their coupling to the electrons by linear response in PBEsol, with spin–orbit coupling, and then the isotropic Eliashberg equations, with an assumed μ* of 0.13, the conventional value (arXiv:cond-mat/9604124), which we take at the phonons' root mean square energy", "program": "dft", "known_error": "In our tests on 11 heavy superconductors it gave 0.4 to 3.4 times the measured transition temperatures, and typically 0.8 times."}, "notes": ["The mesh of phonons stands for a supercell 12 Å wide. The electrons' smearing of 0.4 eV, with which the phonons were calculated, can hide a weak charge-density wave. For the sums over the Fermi surface, the phonons and their coupling were interpolated onto a much denser mesh.", "Spin fluctuations are left out, and if they are strong here they would lower the transition, or remove it.", "Our own script gets the gap at 0 K, which is Δ and not 2Δ, from the isotropic transition by Mitrović's fit, the coherence length from that gap, and the penetration depth from λ and the plasma energy, as means over directions for a crystal without defects.", "It's in PBEsol since we don't run r²SCAN's linear response with spin–orbit coupling."], "caution": "Some of these results are doubtful; see the notes after them.", "values": {"electron_phonon_coupling_lambda": 0.5, "lambda_by_the_element_that_moves": {"Sc": 0.26, "Pt": 0.24}, "three_lowest_branches_share_of_lambda_percent": 23, "most_strongly_coupled_share_of_the_zone_that_gives_half_of_lambda_percent": 44, "superconducting_temperature_K": 0.85, "superconducting_temperature_at_other_mu_star_K": {"0.10": 1.5, "0.16": 0.43}, "superconducting_temperature_anisotropic_K": 0.98, "superconducting_temperature_by_mcmillans_formula_K": 1.0, "superconducting_temperature_by_allen_and_dynes_formula_K": 1.1, "superconducting_gap_meV": 0.13, "london_penetration_depth_nm": 130, "coherence_length_nm": 160, "sommerfeld_coefficient_with_phonon_enhancement_mJ_per_K2_per_mol_of_formula_units": 12, "states_of_both_spins_at_fermi_level_per_eV_per_atom": 1.15, "plasma_energy_eV": 1.8, "root_mean_square_fermi_speed_1e6_m_per_s": 0.15, "coupling_weighted_logarithmic_mean_phonon_energy_meV": 12, "coupling_weighted_root_mean_square_phonon_energy_meV": 18, "lambda_times_mean_square_phonon_energy_meV2": 150, "phonon_energy_below_which_half_of_lambda_lies_meV": 12, "highest_phonon_energy_meV": 34}, "structure": {"cell": {"a": 6.608, "b": 4.494, "c": 8.22}, "sites": [["Sc", "4c", 0.0123, 0.25, 0.1725], ["Sc", "4c", 0.1475, 0.25, 0.5776], ["Pt", "4c", 0.2413, 0.25, 0.9032]], "relaxed_in": "r²SCAN", "starting_structure": "a measured one from the Crystallography Open Database"}, "ground_state": {"method": "r²SCAN", "program": "dft", "energy_above_hull_meV_per_atom": 0, "magnetic_order": "none"}, "notes_on_the_results": {"notes": ["The values aren't for the structure given, but for the one to which it relaxes again in PBEsol without spin–orbit coupling, where its volume is 2.8% smaller.", "The density of states is averaged over much less than 0.1 eV, and a mean over that range differs from it.", "The anisotropic transition temperature is from equations that let the gap vary over the Fermi surface, and follow the density of states away from the Fermi level. At a quarter of that temperature, the middle 90% of the states at the Fermi level have gaps of 0.132 to 0.167 meV, a spread of 24% of their mean. With a transition under 1 K, that spread is unsure, and isn't among the values.", "With an eighth of the points on the mesh for the Fermi surface, λ comes out within 1%, and the transition within 0.1 K. The density of states on the mesh for the Fermi surface is 6% above the converged one, so λ is probably about as much too high. The figure that is given for the states at the Fermi level is the converged one, and not the mesh's. The phonons' own mesh wasn't refined. At q = (0, 0, 0.5), q = (0, 0.5, 0.5), q = (0.5, 0, 0.5) and q = (0.5, 0.5, 0.5) in the reciprocal axes of the cell that is given, where a distortion would double the primitive cell, the phonons are merely interpolated, so an instability there could be missed.", "The remaining notes are on the crystal's structure and ground state.", "Learned potentials relaxed some other structures of this formula and put them higher, and DFT didn't calculate them, so one may still be lower."]}, "run_times": {"this_property": ["PBEsol single point, 2 runs (12 atoms): 11 s (54 k-points) and 17 s (400 k-points) on 4 vCPUs (Intel Xeon).", "PBEsol relaxation (12 atoms, 144 k-points, 6 steps): 17 s on 4 vCPUs (AMD EPYC 9R45).", "PBEsol+SOC DFPT electron–phonon coupling with its ground state, Boltzmann resistivity and Eliashberg equations (12 atoms, 216 k-points, 8-point q-mesh, 4,096-point fine k- and q-mesh): 5.7 h on 60 vCPUs (Intel Xeon).", "Together these used 342 vCPU-hours."]}}